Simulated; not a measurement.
{"formula": "SrAl2Ge2O8", "space_group": "P-3", "property": "dielectric response", "method": {"name": "r²SCAN perturbation theory, at 0 K", "program": "dft", "known_error": "In our tests against measurements, in r²SCAN, electronic permittivities of main-group and closed-shell compounds were typically 4% too high (65 crystals), and static ones under 20 were 4% off (85, mostly measured at room temperature)."}, "notes": ["The indices and the reflectance, at normal incidence, hold well below the gap and above the vibrations, and the polarisability is by Clausius and Mossotti's relation.", "Tensors have x along a and y in the plane of a and b, and a Born tensor is that of the atom at its site's listed position, with a row for each direction of the field. An element's sites are numbered in the structure's order.", "The listed frequencies are harmonic, at Γ and transverse, with each degenerate set given once. Stability away from Γ wasn't calculated.", "The remaining notes are on the crystal's structure and ground state.", "The gap in r²SCAN is typically 20 to 30% too narrow, by our tests."], "values": {"static_permittivity": 6.81, "electronic_permittivity": 2.63, "ionic_permittivity": 4.18, "refractive_index": 1.62, "principal_refractive_indices": [1.622, 1.622, 1.623], "birefringence": 0.0, "reflectance_below_the_gap": 0.056, "electronic_polarisability_Å3_per_formula_unit": 16.0, "static_permittivity_tensor": [[7.34, 0, 0], [0, 7.34, 0], [0, 0, 5.76]], "electronic_permittivity_tensor": [[2.63, 0, 0], [0, 2.63, 0], [0, 0, 2.63]], "born_charges_e": [{"site": "Sr", "mean": 2.55, "tensor": [[2.51, -0.1, 0], [0.1, 2.51, 0], [0, 0, 2.63]]}, {"site": "Al", "mean": 2.66, "tensor": [[2.65, 0.19, 0], [-0.19, 2.65, 0], [0, 0, 2.68]]}, {"site": "Ge", "mean": 3.11, "tensor": [[3.1, -0.04, 0], [0.04, 3.1, 0], [0, 0, 3.15]]}, {"site": "O1", "mean": -1.7, "tensor": [[-1.16, -0.01, 0], [0.01, -1.16, 0], [0, 0, -2.78]]}, {"site": "O2", "mean": -1.78, "tensor": [[-2.22, -0.39, 0.21], [-0.33, -1.67, -0.22], [0.22, -0.25, -1.45]]}], "infrared_active_frequencies_cm-1": [122, 139, 156, 255, 290, 382, 442, 556, 604, 781, 852, 1080], "permittivity_that_each_adds": [1.19, 0.62, 0.56, 0.04, 0.46, 0.22, 0.07, 0.27, 0.24, 0.41, 0.0, 0.1], "other_optical_frequencies_cm-1": [88, 183, 185, 269, 323, 396, 397, 616, 694, 780, 832, 1023], "highest_polar_longitudinal_frequency_cm-1": 1148}, "structure": {"cell": {"a": 5.314, "c": 7.766}, "sites": [["Sr", "1a", 0, 0, 0], ["Al", "2d", "1/3", "2/3", 0.2815], ["Ge", "2d", "1/3", "2/3", 0.7194], ["O", "2d", "1/3", "2/3", 0.5006], ["O", "6g", -0.0007, 0.392, 0.1964]], "relaxed_in": "r²SCAN", "starting_structure": "a calculated one, made by putting other elements into a structure from the Materials Project or the Crystallography Open Database and relaxing it with the learned potential PET-OMat"}, "ground_state": {"method": "r²SCAN", "program": "dft", "energy_above_hull_meV_per_atom": 12, "magnetic_order": "none"}, "notes_on_the_results": {"notes": ["Of the 4.18 that the ions add to the mean permittivity, 1.19 comes from the vibration at 122 cm⁻¹ (kinetic energy 76% Sr and 12% O), 0.62 from that at 139 cm⁻¹ (97% O) and 0.56 from that at 156 cm⁻¹ (72% Sr and 20% O). The polar vibrations' mean frequency, weighted by what each adds and taken over inverse squares, is 169 cm⁻¹.", "The lowest optical vibration's kinetic energy is 45% Ge, 40% O and 14% Al, and the highest one's 86% O and 10% Al.", "The structure's symmetry forbids piezoelectricity."]}, "run_times": {"this_property": ["r²SCAN DFPT Γ-point phonons, permittivity and Born charges with their ground state (13 atoms, 48 k-points, further k-points of its own for the field's response): 13 s on 16 vCPUs (Intel Xeon)."]}}